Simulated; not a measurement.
{"formula": "Ag2GaBO4", "space_group": "I-4", "property": "refractive index and optical absorption", "method": {"name": "r²SCAN by independent particles, moved to HSE06's gap, without excitons, local fields, phonons or spin–orbit coupling", "program": "dft", "known_error": "In our tests on 54 crystals with direct gaps over 1.2 eV, it missed the refractive index measured below the gap by 3% on average, while Abbe numbers were about a quarter too high, and absorption near the edge was often only half the measured."}, "notes": ["The onsets share the error of HSE06's gap. In our tests on 80 compounds of Cu or Ag, HSE06 missed the measured gap by 0.35 eV on average, and was usually too narrow.", "The remaining notes are on the crystal's structure and ground state.", "r²SCAN puts Cu's and Ag's filled d levels too high, so such a compound's gap is typically 0.8 to 1.5 eV too narrow, and can close."], "structure": {"cell": {"a": 4.894, "c": 7.507}, "sites": [["Ag", "2a", 0, 0, 0], ["Ag", "2c", 0, 0.5, 0.25], ["Ga", "2b", 0, 0, 0.5], ["B", "2d", 0, 0.5, 0.75], ["O", "8g", 0.1277, 0.2842, 0.6385]], "relaxed_in": "r²SCAN", "starting_structure": "a calculated one from the Alexandria database"}, "values": {"refractive_index_at_long_wavelengths": 2.02, "electronic_permittivity": 4.06, "refractive_index_at_589_nm": 2.09, "refractive_index_at_589_nm_by_polarisation": {"across c": 2.1, "along c": 2.07}, "birefringence_at_long_wavelengths": 0.016, "birefringence_at_589_nm": 0.021, "abbe_number": null, "onset_of_direct_absorption_at_1_per_μm_eV": 2.59, "onset_above_band_gap_eV": 0.52, "onset_of_direct_absorption_at_10_per_μm_eV": 4.49, "direct_absorption_at_589_nm_per_μm": 0, "efficiency_of_an_ideal_solar_cell_0.5_μm_thick_by_direct_absorption_percent": 8.8}, "ground_state": {"method": "r²SCAN", "program": "dft", "energy_above_hull_meV_per_atom": 77, "magnetic_order": "none"}, "notes_on_the_results": {"notes": ["Every transition is moved up by 1.21 eV, which makes the least direct gap 2.46 eV, as in HSE06. The band gap in HSE06 is 2.07 eV, and without phonons nothing is absorbed between the two.", "The transition across r²SCAN's least direct gap, at Γ, is weak: its Kane energy 2|p|²/m is 0.32 eV, as a mean over polarisations (0.00 across c and 0.97 along c). The first transition at that point whose mean Kane energy is 1 eV or more lies 2.44 eV higher.", "Some polarisation reaches 1 per μm at 2.47 eV, and at 2.68 eV all of them do, a spread of 0.20 eV. By axis, it is first reached at 2.68 eV across c and 2.47 eV along c.", "Up to 9 eV, the mean ε₂, smoothed, has a peak of 3.5 at 8.5 eV.", "The mean index rises by 0.0938 from 656 to 486 nm, for an Abbe number of 11.6, which doesn't count, since the crystal absorbs at or near those wavelengths.", "Sunlight (AM1.5G) offers 13.1 mA/cm² above the band gap of 2.07 eV, of which a film 500 nm thick on a mirror, with no reflection at its front, absorbs 5.4 by direct transitions. With only the radiative loss of a perfect absorber with that gap, a film's efficiency would be 8.8%. With so indirect a gap a real film also absorbs with a phonon's help, as silicon does, and could be far more efficient."]}, "run_times": {"this_property": ["HSE06 single point with band energies (8 atoms, 6×6×6 k-mesh, bands at 3 k-points): 75 s on 16 vCPUs (Intel Xeon).", "r²SCAN single point with independent-particle optics, 2 runs (8 atoms, 7×7×7 k-mesh): 11 s (1 k-point for the optics, 11 empty bands) and 70 s (22 empty bands) on 4 vCPUs (AMD EPYC).", "Together these used 25 vCPU-minutes."]}}